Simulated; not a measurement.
{"formula": "TlMnMoO6", "space_group": "P312", "property": "relaxed structure and formation energy", "method": {"name": "r²SCAN+U (U = 1.7 eV on Mn and 2.7 eV on Mo)", "program": "our DFT code", "known_error": "On oxides and halides with a U in our tests, it missed measured formation enthalpies by 0.03 eV per atom and volumes by 1% on average. Its competing phases and elements may have used any of our builds. Put on one zero, their energies agreed within 0.13 meV per atom in nine of ten, but about one magnetic run in fifty ended in another state."}, "notes": ["A learned potential took the relaxation's first steps, and DFT finished it. No distortion of lower symmetry was looked for, except any that an order of spins or orbitals brings, so the crystal may be unstable against one.", "The values with spin–orbit coupling rest on a further run, with no atom moved and the spins started along c. All the others leave it out. In our tests on six compounds, our DFT code and VASP differed by 0.01 eV per atom on average in the coupling's effect on the formation energy.", "The hull is built from a list of measured and predicted phases of these elements, in the same method. Most of those were relaxed by a learned potential and then loosely by DFT, which in a few left the potential's cell as it was.", "The energies of the metals with a U, and of O₂, F₂ and Cl₂, each have a shift that is fitted to measured formation enthalpies.", "The states at the Fermi level are averaged over about 0.1 eV.", "The formation energy is relative to hcp Tl, Mn's fitted energy, Mo's fitted energy and O₂'s fitted energy.", "Our list of phases has no other structure of this formula, so none was compared.", "r²SCAN+U can choose the wrong magnetic order, or give one to a crystal that really has none."], "caution": "Some of these results are doubtful; see the notes after them.", "values": {"formation_energy_eV_per_atom": -1.61, "energy_above_hull_meV_per_atom": 93, "band_gap_eV": 0.0, "states_at_fermi_level_per_eV_per_atom": 0.2, "unenhanced_sommerfeld_coefficient_mJ_per_K2_per_mol_of_atoms": 0.47, "density_g_per_cm3": 6.74, "volume_Å3_per_atom": 12.36, "magnetic_order": "ferromagnetic", "kind_of_order_is_decided_in_this_method": false, "net_moment_μB_per_formula_unit": 3.26, "formation_energy_with_spin_orbit_eV_per_atom": -1.594, "band_gap_with_spin_orbit_eV": 0.0, "states_at_fermi_level_with_spin_orbit_per_eV_per_atom": 0.2, "dimensions_of_bonding": 3, "is_polar": false, "nearest_neighbours_Å": {"Mn–O": 1.9, "Mo–O": 1.92, "Tl–O": 2.4}, "neighbours": {"Tl": "6 O at 2.40 Å [TlO₆ octahedron]", "Mn": "6 O at 1.90 Å [MnO₆ octahedron, angles 80 to 97°]", "Mo": "6 O at 1.92 Å [MoO₆ octahedron, angles 79 to 97°]", "O": "1 Mn at 1.90 Å, 1 Mo at 1.92 Å (Mn–O–Mo 101°) and 1 Tl at 2.40 Å"}, "shortest_distances_of_other_pairs_Å": {"Mn–Mo": 2.94, "Tl–Mn": 3.84, "Tl–Mo": 3.84}, "lowest_mixture_of_other_formulas": [{"formula": "Tl2Mo4O13", "space_group": "Pbca", "share_of_atoms": 0.528, "formation_energy_eV_per_atom": -1.82, "structure_is_from": "the Materials Project"}, {"formula": "Tl2Mn2O7", "space_group": "Fd-3m", "share_of_atoms": 0.306, "formation_energy_eV_per_atom": -1.427, "structure_is_from": "the Materials Project"}, {"formula": "MnO2", "space_group": "P4_2/mnm", "share_of_atoms": 0.167, "formation_energy_eV_per_atom": -1.836, "structure_is_from": "the Materials Project"}], "energy_above_that_mixture_meV_per_atom": 93}, "structure": {"cell": {"a": 5.094, "c": 4.95}, "sites": [["Tl", "1a", 0, 0, 0], ["Mn", "1d", "1/3", "2/3", 0.5], ["Mo", "1f", "2/3", "1/3", 0.5], ["O", "6l", 0.0026, 0.3807, 0.2864]], "relaxed_in": "r²SCAN+U (U = 1.7 eV on Mn and 2.7 eV on Mo)", "before_relaxation": {"source": "a calculated one from the Alexandria database", "space_group": "P312", "cell": {"a": 5.195, "c": 5.035}, "sites": [["Tl", "1a", 0, 0, 0], ["Mn", "1d", "1/3", "2/3", 0.5], ["Mo", "1f", "2/3", "1/3", 0.5], ["O", "6l", 0.0009, 0.3785, 0.2871]]}}, "notes_on_the_results": {"notes": ["Through its 6 O, Tl shares corners with 6 Mn and 6 Mo. Through its 6 O, Mn shares edges with 3 Mo, and corners with 6 Tl. Through its 6 O, Mo shares edges with 3 Mn, and corners with 6 Tl.", "The magnetic order is undecided, since the lowest states are too close to rank with confidence.", "Occupations of the d shells' natural orbitals, out of 1 for each spin, with U = 1.7 eV on Mn and 2.7 eV on Mo: Mn, majority 0.99 × 3, 0.52 × 2 and minority 0.31 × 2, 0.12 × 2, 0.11; Mo, majority 0.43 × 2, 0.42 × 2, 0.35 and minority 0.41 × 2, 0.36 × 2, 0.32.", "The electrons with a U may settle in several states, and this is the lowest that a search found in this cell.", "Its electrons could fill whole bands, but these overlap the next by at least 1.69 eV.", "The crystal comes out as a metal with its U, which suits insulators: a U favours moments, and an order of charges or orbitals that would open a gap can be missed."]}, "run_times": {"relaxation_and_ground_state": ["The learned potential PET-OMat, first guess at the structure, which DFT may not use (9 atoms): 8 s on 4 vCPUs (AMD EPYC).", "Our DFT code, r²SCAN+U single point, 17 runs (spin-polarised): from 9 s (9 atoms, 4×4×4 k-mesh, light settings) to 28 s (18 atoms, 150 k-points, light settings) on 4 vCPUs (Intel Xeon), summing to 4.8 min.", "Our DFT code, r²SCAN+U single point, 5 runs (spin-polarised): from 10 s (18 atoms, 500 k-points) to 38 s (36 atoms, 96 k-points, light settings) on 16 vCPUs, summing to 1.8 min.", "Our DFT code, r²SCAN+U search for the lowest filling of the orbitals, 2 runs (9 atoms, 3×3×3 k-mesh, spin-polarised, light settings): 8 to 48 s each on 4 vCPUs (Intel Xeon).", "Our DFT code, r²SCAN+U relaxation (9 atoms, 448 k-points, spin-polarised, 7 steps): 30 s on 16 vCPUs (Intel Xeon).", "Our DFT code, r²SCAN+U single point (9 atoms, 7×7×7 k-mesh, light settings): 17 s on 4 vCPUs (Intel Xeon).", "Our DFT code, r²SCAN+U single point with band energies (9 atoms, 10×10×10 k-mesh, bands at 249 k-points, spin-polarised): 12 s on 16 vCPUs (AMD EPYC).", "Our DFT code, r²SCAN+U single point with density of states (9 atoms, 6×6×6 k-mesh, 12×12×12 k-mesh for the density of states, spin-polarised): 11 s on 16 vCPUs (Intel Xeon).", "Our DFT code, r²SCAN+U+SOC single point with density of states (9 atoms, 6×6×6 k-mesh, 12×12×12 k-mesh for the density of states): 67 s on 16 vCPUs (Intel Xeon).", "Together these used 85 vCPU-minutes."]}}